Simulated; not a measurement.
{"material": "amorphous In₄₆Sn₃₁Si₁₇Ge₆ oxide", "nominal_atomic_percent": {"Ge": 2.17, "In": 16.61, "O": 63.9, "Si": 6.14, "Sn": 11.19}, "how_its_cells_were_made": "The learned potential PET-MAD-S 1.6 cooled 6 melts of about 98 atoms (starting temperature 3300 to 3700 K) at 73 to 82 K/ps, with its pressure corrected to DFT's, to 45% of their starting temperature, and then to 300 K in a few ps. VASP, in r²SCAN+rVV10 without spin, then relaxed each glass's atoms and volume at 0 K. Springs kept the hot anions from pairing. So fast a quench leaves more disorder than a real glass has, and the composition may really crystallise or unmix.", "cell": "Number 6 of 6. One cell's values scatter about the glass's.", "atoms_in_the_cell": {"Ge": 2, "In": 18, "O": 65, "Si": 6, "Sn": 11}, "structure": {"method": "A learned potential's quench, last relaxed in r²SCAN+rVV10 by our DFT code.", "cubic_cell_side_angstrom": 10.994, "positions_angstrom": {"Ge": [[2.07, 4.66, 1.1], [5.47, 2.96, 9.82]], "In": [[0.92, 6.16, 6.08], [7.1, 0.75, 5.79], [6.52, 5.47, 1.05], [5.32, 8.87, 3.24], [8.09, 10.69, 2.41], [4.37, 3.38, 6.97], [10.32, 2.77, 0.06], [2.08, 3.38, 4.2], [3.91, 6.03, 9.41], [0.09, 0.62, 8.51], [5.38, 8.66, 10.72], [7.64, 0.72, 9.29], [9.58, 8.26, 7.65], [0.2, 0.84, 2.34], [2.52, 0.07, 0.07], [10.2, 5.21, 2.92], [0.29, 5.79, 9.9], [9.88, 2.25, 5.23]], "O": [[0.84, 1.32, 0.45], [2.3, 3.5, 6.42], [5.53, 10.83, 4.69], [5.09, 7.5, 4.94], [0.98, 10.0, 4.58], [9.24, 8.3, 0.31], [9.13, 3.83, 4.04], [3.43, 9.54, 3.88], [3.94, 4.37, 3.9], [0.94, 5.09, 7.94], [5.2, 3.71, 0.46], [2.6, 3.2, 1.92], [5.36, 5.06, 6.14], [4.02, 1.03, 1.23], [3.05, 5.94, 1.73], [3.49, 9.33, 7.52], [6.06, 1.26, 10.59], [7.16, 9.09, 9.8], [6.17, 10.22, 1.45], [9.63, 7.22, 3.05], [9.87, 4.31, 9.77], [8.35, 4.54, 1.45], [7.73, 8.08, 6.72], [8.49, 10.87, 0.21], [0.82, 5.05, 4.32], [8.31, 2.17, 6.69], [7.45, 6.14, 4.94], [6.25, 4.01, 3.02], [6.27, 1.68, 2.17], [7.42, 9.06, 3.6], [2.21, 4.89, 10.35], [5.57, 6.59, 10.62], [4.17, 8.71, 1.42], [10.56, 3.42, 6.84], [8.22, 1.2, 4.0], [2.61, 6.84, 7.68], [9.43, 9.69, 5.47], [9.49, 1.76, 9.24], [1.36, 9.52, 0.93], [7.12, 2.9, 9.13], [4.34, 1.99, 8.73], [9.36, 1.89, 1.7], [2.24, 7.71, 5.35], [4.29, 10.34, 9.99], [5.45, 2.18, 5.64], [4.91, 4.36, 8.78], [1.37, 7.99, 2.96], [5.88, 6.73, 2.57], [2.93, 7.81, 10.12], [0.49, 9.3, 7.09], [9.42, 9.94, 9.0], [0.55, 1.99, 3.96], [6.39, 0.08, 7.7], [5.3, 7.15, 7.91], [1.68, 10.53, 9.19], [10.84, 0.67, 6.4], [0.1, 7.61, 8.97], [0.31, 4.32, 1.32], [10.1, 7.08, 5.95], [3.59, 1.7, 3.87], [8.26, 5.38, 7.89], [1.2, 2.41, 8.68], [0.61, 6.89, 0.73], [10.08, 10.12, 2.56], [3.52, 0.71, 6.4]], "Si": [[1.06, 3.52, 7.54], [2.05, 8.84, 4.17], [8.61, 9.46, 10.4], [10.95, 10.16, 5.81], [5.58, 0.67, 1.03], [4.42, 0.98, 5.07]], "Sn": [[4.4, 0.06, 8.11], [8.85, 3.51, 8.16], [7.96, 2.95, 2.71], [5.57, 5.6, 4.18], [2.47, 7.77, 1.16], [3.97, 7.72, 6.5], [8.59, 7.87, 4.74], [6.83, 6.28, 6.93], [4.54, 2.94, 2.44], [10.66, 8.41, 1.71], [1.82, 8.61, 8.59]]}}, "density": {"method": "The volume that VASP's r²SCAN+rVV10 gave after the learned potential's quench.", "known_error": "It was 4% from the measured density (root mean square) in 45 oxide glasses and dense films.", "g_per_cm3": 5.91}, "thermal_conductivity": {"method": "Calculated by the harmonic theory of Allen and Feldman, in r²SCAN+rVV10 without spin, by our plane-wave PAW DFT code. That relaxed the cell's atoms again at its volume, to 0.003 eV/Å, and found its force constants by perturbation theory, at 500 eV and Γ. They were interpolated to 4×4×4 wavevectors, with the long-ranged forces of the Born charges. A mode's diffusivity sums its couplings to the others by the heat flux, and we gave that sum's delta function a Gaussian's standard deviation of 1.1 meV, which is four spacings of the lower half of the modes. The modes have Bose–Einstein statistics, and the structure is frozen at every temperature. Anharmonicity, the long free paths of sound waves, any electrons' heat and a film's interfaces are left out.", "known_error": "It usually reads low, and it failed its check on films. For about 55 bulk oxide glasses at room temperature, it gave a median 0.8 of the measured value, and 0.65 to 1.1 for eight in ten. About a quarter of those were measured as diffusivities, which we multiplied by our own heat capacities. For 19 oxide and nitride films the median was 0.8 too, but that range was 0.5 to 1.6, and it predicted the changes between one laboratory's films no better than assuming none. In–Zn and In–Ga–Zn oxides read 0.45 to 0.75, and no oxide of Hf or Zr could be checked. Other temperatures are nearly unchecked, and the cold values can be much lower still, as Si₃N₄'s was at 100 K.", "at_300_k_w_per_m_k": 0.662, "along_x_y_and_z_at_300_k_w_per_m_k": [0.671, 0.628, 0.689], "by_temperature_w_per_m_k": {"100 K": 0.389, "150 K": 0.5, "200 K": 0.575, "250 K": 0.627, "300 K": 0.662, "400 K": 0.706, "500 K": 0.73, "600 K": 0.745}}, "dielectric_response": {"method": "Perturbation theory in r²SCAN+rVV10 by our DFT code, on a shifted 2×2×2 mesh, with the ions' part from the harmonic modes at Γ. One soft mode can dominate that part in a cell.", "known_error": "These weren't themselves checked against measurements. In 356 oxide cells both constants were a median 2% above those of a method in VASP, whose static constant erred by about 25% against measured oxides. That one was 1.6 to 1.8 times too high for five of nine films with much La or Zr, and only 0.4 to 0.6 of the four highest measured constants, those of Nb₂O₅, SrTa₂O₆, LaLuO₃ and a bismuth borate.", "electronic_dielectric_constant": 3.88, "static_dielectric_constant": 12.6, "mean_born_charges_e": {"Ge": 3.5, "In": 3.32, "O": -2.0, "Si": 3.2, "Sn": 3.97}}, "run_times": ["r²SCAN+rVV10 relaxation, perturbation theory with a field and Allen–Feldman sums in our DFT code (102 atoms): 654 s on 16 vCPUs (AMD EPYC)."]}